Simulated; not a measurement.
{"material": "amorphous Mg₀.₆Hf₀.₄O₁.₄ on monolayer WS₂", "family": "amorphous insulators on monolayer channels", "design": {"channel": "WS2", "host": "Mg", "guest": "Hf", "share": 0.4, "nitrogen": 0}, "what": "one periodic stack of amorphous Mg₀.₆Hf₀.₄O₁.₄ and monolayer WS₂, with two interfaces", "formula": "Hf21Mg31W12H8O77S24", "method": "A stack is periodic, with one perfect trigonal prismatic sheet of 12 formula units between the two faces of a film of the insulator. The film was melted and quenched alone by the learned potential PET-MAD, with every mass set to 25 u, and four hydrogens on each face, which extra anions balance (two H₂O in an oxide). Restraints kept it within 21 Å, the anions apart, and each hydrogen on an anion near its face. That potential, with D3's dispersion, laid the sheet on the film and set the stack's height. Then r²SCAN+rVV10 relaxed its atoms for up to about eight steps at Γ, and r²SCAN at one other k-point lined up the sheet and the film's middle by the potentials at their atoms. The insulator's edges are medians over 6 cells of the glass alone, which PET-MAD quenched and r²SCAN relaxed. They are from PBE0 with 1/ε∞ of exact exchange, in one snapshot of PET-MAD's zero-point and 300 K vibrations. The sheet is cut from the 2H crystal, as r²SCAN+rVV10 relaxes that. Its edges are the free sheet's in HSE06, each moved as spin–orbit coupling moves r²SCAN's. The code is our DFT code, but for the crystal, the spin–orbit shifts and the glass's ε∞, which are VASP's.", "check_against_measurements": {"summary": "This method failed its check, against 20 barriers for holes by photoemission on MoS₂ and WS₂ of one or more layers. A change of insulator was 1.31 eV off (root mean square), where 0.5 was allowed and predicting no change gives 1.28. The values were 1.0 eV off, and the worst, one each of TiO₂ and ZnO, 2.5 eV. Three changes of channel on silica were 0.95 eV off, against 0.57. Six conduction edges by internal photoemission were from 0.4 eV too low to 1.4 eV too high. These figures are from before hydrogen was tethered to the anions in the melt. The channel's gap, which the barrier for electrons subtracts, is unchecked, as are the density, the permittivity and the bonds.", "properties": {}}, "caveats": ["The barriers rest on the dipoles of the film's faces, which the potential and the assumed amount of hydrogen set, and the standard errors leave that out. The potential feels no long-range field, and nothing keeps a film unpolarised. So a stack's barriers are for the film's middle, between faces whose own can differ by 2 eV. An insulator that is grown on a sheet may meet it quite differently, and its screening of the sheet's gap isn't included.", "A stack has a gap if r²SCAN gives it over 0.3 eV at its one k-point. The others are averaged in, and the mean is unsound if they are the majority.", "By our own rule, a cell is partly crystallised if its cations' strongest Bragg peak is over half a perfect crystal's. Glassy ones have 0.15 to 0.4 of it, and some lie between.", "The hybrid's gaps of these glasses can miss those of real films by about 2 eV either way. Silica's is 9.9 eV against a measured 8.9 (Afanas'ev and Stesmans, 2000).", "The quick quench leaves defects in some films, such as molecules of water, or silicon with under four anions."], "this_stack": {"electron_barrier_ev": 2.528, "hole_barrier_ev": 1.594, "r2scan_gap_at_one_k_point_ev": 2.236}, "mean_of_all_stacks": {"electron_barrier_ev": 2.635, "hole_barrier_ev": 1.485, "percent_with_a_gap": 100.0}, "partly_crystallised": false, "strongest_bragg_peak_of_the_cations": 0.238, "closest_pair_across_without_hydrogen": {"atoms": "S–O", "angstrom": 2.92}, "hydrogens_on_no_anion": 0, "oxygens_with_two_or_more_hydrogens": 0, "quench_ps": 15.6, "structure_from_learned_potential": {"lattice_angstrom": [[10.97, 0.0, 0.0], [-5.485, 9.5, 0.0], [0.0, 0.0, 24.836]], "sites_fractional": [["W", 0.1745, 0.6661, 0.0636], ["S", 0.8402, 0.3339, 0.0005], ["S", 0.8415, 0.3334, 0.1266], ["W", 0.3407, 0.0005, 0.0638], ["S", 0.0083, 0.6674, 0.0011], ["S", 0.0082, 0.6667, 0.1268], ["W", 0.174, 0.1664, 0.0638], ["S", 0.8409, 0.833, 0.0015], ["S", 0.8415, 0.8342, 0.1275], ["W", 0.3414, 0.4996, 0.0632], ["S", 0.007, 0.1652, 0.0008], ["S", 0.0077, 0.1675, 0.1266], ["W", 0.5086, 0.8334, 0.0642], ["S", 0.1745, 0.5004, 0.0002], ["S", 0.1733, 0.4967, 0.125], ["W", 0.5075, 0.3335, 0.0639], ["S", 0.1734, 0.9996, 0.0014], ["S", 0.1754, 0.001, 0.127], ["W", 0.6744, 0.6676, 0.0649], ["S", 0.3415, 0.3326, 0.0004], ["S", 0.341, 0.3334, 0.1264], ["W", 0.8407, 0.9998, 0.0642], ["S", 0.509, 0.6674, 0.0012], ["S", 0.5057, 0.6657, 0.1273], ["W", 0.6746, 0.1669, 0.0637], ["S", 0.3418, 0.8329, 0.0015], ["S", 0.3423, 0.8353, 0.1262], ["W", 0.8416, 0.5001, 0.0642], ["S", 0.5074, 0.1668, 0.0008], ["S", 0.5075, 0.1672, 0.1264], ["W", 0.008, 0.8338, 0.0644], ["S", 0.6753, 0.5021, 0.0024], ["S", 0.674, 0.4995, 0.1272], ["W", 0.0065, 0.3323, 0.0629], ["S", 0.6743, 0.9997, 0.001], ["S", 0.6744, 0.0011, 0.127], ["O", 0.3041, 0.2397, 0.6114], ["Mg", 0.7703, 0.2104, 0.4678], ["Mg", 0.3813, 0.7843, 0.2602], ["O", 0.5254, 0.6908, 0.7233], ["Hf", 0.0263, 0.5767, 0.7716], ["O", 0.1289, 0.9908, 0.7939], ["O", 0.7596, 0.5488, 0.3944], ["O", 0.472, 0.8551, 0.5718], ["Hf", 0.4429, 0.1885, 0.6434], ["O", 0.2695, 0.6743, 0.3225], ["Hf", 0.2142, 0.2928, 0.4421], ["O", 0.8526, 0.5948, 0.7728], ["O", 0.0912, 0.7116, 0.8433], ["O", 0.6465, 0.4168, 0.8849], ["O", 0.3161, 0.9216, 0.4985], ["O", 0.0243, 0.382, 0.2932], ["Mg", 0.1089, 0.5266, 0.6381], ["O", 0.1805, 0.0834, 0.6922], ["Mg", 0.4583, 0.4831, 0.6946], ["Mg", 0.2475, 0.9247, 0.3177], ["Mg", 0.0128, 0.3521, 0.3736], ["Hf", 0.2602, 0.9143, 0.8192], ["Mg", 0.8139, 0.9708, 0.6663], ["Hf", 0.4656, 0.9762, 0.4301], ["O", 0.831, 0.3174, 0.4024], ["O", 0.5599, 0.3433, 0.3273], ["O", 0.4117, 0.1403, 0.8048], ["O", 0.1341, 0.2573, 0.5202], ["O", 0.1612, 0.3907, 0.6159], ["Mg", 0.8754, 0.622, 0.672], ["Mg", 0.9037, 0.5248, 0.4443], ["O", 0.6601, 0.0794, 0.8361], ["Mg", 0.6563, 0.8387, 0.3555], ["Hf", 0.3139, 0.3982, 0.5669], ["O", 0.4127, 0.8848, 0.7924], ["O", 0.7512, 0.3759, 0.4951], ["Hf", 0.1196, 0.8676, 0.4664], ["O", 0.8096, 0.5822, 0.5951], ["O", 0.3943, 0.3743, 0.4928], ["O", 0.201, 0.6525, 0.2244], ["Mg", 0.1324, 0.0287, 0.6091], ["O", 0.4676, 0.5412, 0.6187], ["O", 0.1251, 0.6638, 0.4714], ["Mg", 0.5296, 0.3038, 0.4852], ["Mg", 0.4724, 0.3436, 0.8445], ["O", 0.193, 0.4615, 0.4203], ["Hf", 0.1424, 0.3587, 0.7857], ["O", 0.2891, 0.9423, 0.897], ["O", 0.7169, 0.2697, 0.7487], ["O", 0.4846, 0.1677, 0.4244], ["Mg", 0.6624, 0.639, 0.5911], ["O", 0.1392, 0.0687, 0.4447], ["Mg", 0.3765, 0.7237, 0.7487], ["Mg", 0.5588, 0.4942, 0.3711], ["Hf", 0.6947, 0.6977, 0.7559], ["O", 0.2795, 0.3063, 0.8227], ["Hf", 0.2285, 0.6565, 0.4009], ["O", 0.6283, 0.6095, 0.5119], ["O", 0.0245, 0.5569, 0.3721], ["O", 0.8441, 0.8769, 0.3326], ["Mg", 0.536, 0.0758, 0.761], ["Hf", 0.247, 0.8449, 0.6621], ["O", 0.9879, 0.2775, 0.7176], ["O", 0.9647, 0.3889, 0.8109], ["O", 0.1562, 0.7916, 0.7405], ["O", 0.6916, 0.8272, 0.6103], ["O", 0.5835, 0.8428, 0.2787], ["O", 0.9725, 0.8259, 0.4064], ["O", 0.3085, 0.9987, 0.605], ["Hf", 0.8053, 0.2461, 0.6758], ["O", 0.686, 0.5777, 0.6915], ["Mg", 0.9372, 0.956, 0.8101], ["Mg", 0.8885, 0.7111, 0.3364], ["O", 0.4625, 0.3016, 0.7115], ["O", 0.5989, 0.9761, 0.3764], ["Hf", 0.7474, 0.3795, 0.3406], ["O", 0.2585, 0.3533, 0.7238], ["Hf", 0.8262, 0.1835, 0.79], ["Hf", 0.7511, 0.3861, 0.5751], ["Mg", 0.39, 0.2061, 0.3623], ["Hf", 0.0653, 0.6017, 0.2894], ["O", 0.1516, 0.6936, 0.5889], ["Mg", 0.124, 0.2371, 0.6677], ["Mg", 0.9946, 0.7383, 0.5705], ["O", 0.7422, 0.2239, 0.2909], ["O", 0.7824, 0.7744, 0.8303], ["Mg", 0.9916, 0.2511, 0.574], ["Mg", 0.4628, 0.6012, 0.4692], ["O", 0.7294, 0.0946, 0.6164], ["Hf", 0.2863, 0.1871, 0.7589], ["O", 0.5864, 0.501, 0.7944], ["Mg", 0.9921, 0.0508, 0.5081], ["O", 0.8623, 0.1437, 0.5174], ["Mg", 0.7604, 0.5892, 0.8446], ["O", 0.4048, 0.755, 0.4503], ["O", 0.3105, 0.7054, 0.6713], ["O", 0.9112, 0.3682, 0.6025], ["O", 0.5357, 0.2365, 0.5626], ["O", 0.922, 0.6891, 0.4929], ["Mg", 0.596, 0.0336, 0.3014], ["Hf", 0.0294, 0.0154, 0.368], ["O", 0.4109, 0.9667, 0.2792], ["O", 0.9719, 0.5171, 0.6936], ["Hf", 0.697, 0.9686, 0.5513], ["Mg", 0.4566, 0.0306, 0.5515], ["Mg", 0.0484, 0.8976, 0.7215], ["Mg", 0.6627, 0.4149, 0.7395], ["O", 0.5989, 0.0432, 0.4961], ["O", 0.038, 0.8127, 0.6491], ["O", 0.9843, 0.0884, 0.6185], ["O", 0.2077, 0.075, 0.3318], ["O", 0.5997, 0.6743, 0.4042], ["O", 0.0297, 0.189, 0.3906], ["O", 0.2135, 0.5635, 0.7788], ["O", 0.3287, 0.5714, 0.529], ["Mg", 0.4873, 0.7326, 0.6358], ["Hf", 0.2887, 0.7259, 0.5274], ["O", 0.6658, 0.3111, 0.6511], ["Hf", 0.7702, 0.7174, 0.4577], ["O", 0.2632, 0.8726, 0.3965], ["O", 0.0709, 0.9304, 0.5378], ["O", 0.3683, 0.3589, 0.3893], ["O", 0.7951, 0.8915, 0.4931], ["O", 0.9825, 0.1506, 0.8116], ["O", 0.4194, 0.0259, 0.6941], ["O", 0.0667, 0.7793, 0.2977], ["O", 0.8647, 0.881, 0.7289], ["O", 0.8531, 0.53, 0.2887], ["O", 0.7353, 0.0598, 0.7223], ["H", 0.0819, 0.3606, 0.2705], ["H", 0.1758, 0.6586, 0.1879], ["H", 0.839, 0.2572, 0.2797], ["H", 0.6479, 0.8406, 0.2531], ["H", 0.1043, 0.6878, 0.8793], ["H", 0.5842, 0.9856, 0.8434], ["H", 0.6655, 0.3841, 0.9178], ["H", 0.366, 0.0157, 0.9164]]}, "structure_after_r2scan": {"lattice_angstrom": [[10.97, 0.0, 0.0], [-5.485, 9.5, 0.0], [0.0, 0.0, 24.836]], "sites_fractional": [["W", 0.2737, 0.7354, 0.0579], ["S", 0.9395, 0.4018, 0.9954], ["S", 0.9412, 0.4036, 0.1221], ["W", 0.4393, 0.0687, 0.0594], ["S", 0.1062, 0.7356, 0.9949], ["S", 0.1066, 0.7377, 0.1198], ["W", 0.2739, 0.2366, 0.0593], ["S", 0.9402, 0.9036, 0.9949], ["S", 0.9408, 0.9029, 0.1217], ["W", 0.4407, 0.5692, 0.0581], ["S", 0.1073, 0.2359, 0.9957], ["S", 0.1066, 0.2366, 0.1221], ["W", 0.6075, 0.9029, 0.0591], ["S", 0.2736, 0.5687, 0.9947], ["S", 0.275, 0.5691, 0.1209], ["W", 0.607, 0.4028, 0.059], ["S", 0.2745, 0.072, 0.996], ["S", 0.2726, 0.0689, 0.1224], ["W", 0.7743, 0.7365, 0.0585], ["S", 0.4401, 0.4018, 0.9956], ["S", 0.441, 0.4038, 0.1221], ["W", 0.9402, 0.0694, 0.0588], ["S", 0.6078, 0.737, 0.9954], ["S", 0.6072, 0.7354, 0.1218], ["W", 0.774, 0.2358, 0.0594], ["S", 0.4417, 0.903, 0.9961], ["S", 0.4392, 0.9008, 0.1221], ["W", 0.9397, 0.5688, 0.0584], ["S", 0.6068, 0.2345, 0.9967], ["S", 0.6067, 0.2359, 0.1225], ["W", 0.1072, 0.9044, 0.0578], ["S", 0.7737, 0.5696, 0.9955], ["S", 0.774, 0.5697, 0.1219], ["W", 0.1071, 0.4029, 0.0585], ["S", 0.7737, 0.0696, 0.9958], ["S", 0.7739, 0.0691, 0.1225], ["O", 0.2762, 0.2209, 0.6143], ["Mg", 0.7441, 0.1927, 0.4687], ["Mg", 0.3562, 0.7618, 0.2639], ["O", 0.4981, 0.67, 0.7261], ["Hf", 0.9994, 0.5587, 0.7735], ["O", 0.102, 0.9713, 0.7975], ["O", 0.7352, 0.5326, 0.3952], ["O", 0.445, 0.8304, 0.5714], ["Hf", 0.4168, 0.171, 0.645], ["O", 0.2436, 0.6483, 0.3239], ["Hf", 0.1898, 0.2758, 0.4438], ["O", 0.8227, 0.5682, 0.7781], ["O", 0.0647, 0.6934, 0.8466], ["O", 0.6133, 0.3953, 0.8893], ["O", 0.2911, 0.9039, 0.5002], ["O", 0.9967, 0.3611, 0.294], ["Mg", 0.081, 0.5078, 0.6403], ["O", 0.1427, 0.0659, 0.6954], ["Mg", 0.4307, 0.4646, 0.6964], ["Mg", 0.222, 0.9083, 0.3184], ["Mg", 0.9868, 0.3335, 0.3749], ["Hf", 0.2326, 0.8944, 0.8213], ["Mg", 0.7936, 0.943, 0.6702], ["Hf", 0.4388, 0.9567, 0.4313], ["O", 0.8048, 0.2993, 0.403], ["O", 0.5353, 0.3277, 0.3279], ["O", 0.3826, 0.1219, 0.8078], ["O", 0.1097, 0.2398, 0.5215], ["O", 0.138, 0.376, 0.6169], ["Mg", 0.8483, 0.6057, 0.672], ["Mg", 0.8783, 0.5091, 0.4462], ["O", 0.6332, 0.0536, 0.834], ["Mg", 0.6333, 0.8234, 0.3566], ["Hf", 0.2906, 0.381, 0.5686], ["O", 0.3855, 0.8664, 0.7947], ["O", 0.7256, 0.3581, 0.4967], ["Hf", 0.0954, 0.8526, 0.468], ["O", 0.7825, 0.5628, 0.5957], ["O", 0.3701, 0.3554, 0.4947], ["O", 0.1779, 0.6397, 0.2235], ["Mg", 0.1044, 0.0117, 0.6116], ["O", 0.4439, 0.5247, 0.6201], ["O", 0.0977, 0.6454, 0.4725], ["Mg", 0.5027, 0.2823, 0.4864], ["Mg", 0.4425, 0.3213, 0.8461], ["O", 0.1648, 0.4425, 0.4217], ["Hf", 0.1156, 0.3425, 0.788], ["O", 0.2759, 0.9196, 0.9], ["O", 0.6862, 0.2439, 0.7485], ["O", 0.4587, 0.149, 0.4249], ["Mg", 0.6374, 0.6241, 0.5913], ["O", 0.1166, 0.0527, 0.4454], ["Mg", 0.3502, 0.7046, 0.751], ["Mg", 0.5345, 0.479, 0.3719], ["Hf", 0.6654, 0.6744, 0.7599], ["O", 0.2511, 0.2885, 0.8251], ["Hf", 0.2012, 0.6373, 0.4023], ["O", 0.6025, 0.5972, 0.5127], ["O", 0.9978, 0.5405, 0.3727], ["O", 0.8212, 0.861, 0.3331], ["Mg", 0.5045, 0.0595, 0.7648], ["Hf", 0.219, 0.8263, 0.6643], ["O", 0.958, 0.2646, 0.7175], ["O", 0.9359, 0.3668, 0.8117], ["O", 0.1304, 0.776, 0.744], ["O", 0.6679, 0.8133, 0.6123], ["O", 0.5598, 0.824, 0.2793], ["O", 0.9497, 0.8096, 0.4069], ["O", 0.2839, 0.9799, 0.6073], ["Hf", 0.7689, 0.2173, 0.6746], ["O", 0.6608, 0.5595, 0.6948], ["Mg", 0.9091, 0.9337, 0.8135], ["Mg", 0.8671, 0.6952, 0.3372], ["O", 0.4328, 0.2819, 0.7136], ["O", 0.5723, 0.9581, 0.3769], ["Hf", 0.7226, 0.364, 0.3417], ["O", 0.2299, 0.3358, 0.726], ["Hf", 0.8014, 0.1629, 0.7879], ["Hf", 0.7232, 0.3651, 0.5769], ["Mg", 0.3649, 0.1911, 0.3635], ["Hf", 0.0411, 0.5822, 0.2903], ["O", 0.1252, 0.6754, 0.5905], ["Mg", 0.094, 0.2224, 0.6696], ["Mg", 0.9689, 0.721, 0.5716], ["O", 0.7133, 0.2063, 0.2908], ["O", 0.7538, 0.7517, 0.8348], ["Mg", 0.9709, 0.2409, 0.5739], ["Mg", 0.4371, 0.5851, 0.47], ["O", 0.6719, 0.0812, 0.6115], ["Hf", 0.2554, 0.1684, 0.7608], ["O", 0.5572, 0.4782, 0.7971], ["Mg", 0.9673, 0.0347, 0.5097], ["O", 0.8365, 0.1284, 0.5196], ["Mg", 0.7321, 0.5654, 0.8482], ["O", 0.3776, 0.7363, 0.4512], ["O", 0.2873, 0.6913, 0.6735], ["O", 0.884, 0.3486, 0.6058], ["O", 0.5084, 0.2191, 0.564], ["O", 0.8962, 0.6746, 0.4942], ["Mg", 0.5689, 0.0159, 0.3022], ["Hf", 0.0054, 0.9992, 0.3692], ["O", 0.3831, 0.9441, 0.279], ["O", 0.9547, 0.5153, 0.6953], ["Hf", 0.671, 0.9527, 0.5525], ["Mg", 0.4348, 0.0111, 0.5544], ["Mg", 0.0226, 0.8783, 0.7249], ["Mg", 0.6359, 0.3933, 0.7403], ["O", 0.5728, 0.0236, 0.4962], ["O", 0.0113, 0.7983, 0.6506], ["O", 0.9499, 0.0736, 0.6202], ["O", 0.1826, 0.0589, 0.3323], ["O", 0.5755, 0.6588, 0.4048], ["O", 0.0038, 0.1708, 0.3924], ["O", 0.1874, 0.5473, 0.7826], ["O", 0.2994, 0.5498, 0.5292], ["Mg", 0.4618, 0.716, 0.6375], ["Hf", 0.2608, 0.7054, 0.5288], ["O", 0.6395, 0.2991, 0.6536], ["Hf", 0.7451, 0.7025, 0.4586], ["O", 0.2374, 0.8539, 0.397], ["O", 0.047, 0.9157, 0.5396], ["O", 0.3448, 0.3443, 0.3912], ["O", 0.7731, 0.8777, 0.4931], ["O", 0.9568, 0.1298, 0.8104], ["O", 0.3868, 0.0097, 0.6982], ["O", 0.044, 0.7605, 0.297], ["O", 0.838, 0.8564, 0.7332], ["O", 0.8294, 0.5118, 0.289], ["O", 0.7141, 0.0366, 0.719], ["H", 0.056, 0.3374, 0.2733], ["H", 0.1559, 0.6828, 0.194], ["H", 0.8108, 0.2381, 0.281], ["H", 0.6265, 0.8201, 0.2553], ["H", 0.0888, 0.6666, 0.8802], ["H", 0.556, 0.9583, 0.8389], ["H", 0.6376, 0.3458, 0.9149], ["H", 0.373, 0.9844, 0.9082]]}, "definitions": "The barrier for holes is the channel's valence edge less the insulator's, and that for electrons is the insulator's conduction edge less the channel's. By our own rule, the glass's valence edge passes over one filled level for every 20 anions, which in oxides usually puts it 0.2 to 0.7 eV under the highest, and with nitrogen can put it further. Its conduction edge passes over up to as many empty levels that are spread over fewer than ten atoms.", "run_times": ["r²SCAN and HSE06 on the channel in our DFT code, 2 runs (3 to 12 atoms): 22 to 28 s each on 16 vCPUs (AMD EPYC, Intel Xeon).", "melt, quench and vibrations of the glass with PET-MAD, 6 runs (113 atoms): 3,678 to 3,972 s each on 4 vCPUs (AMD EPYC).", "r²SCAN relaxation of the glass in our DFT code, 6 runs (113 atoms): 161 to 482 s each on 16 vCPUs (AMD EPYC, Intel Xeon).", "levels of the glass in our DFT code, once with HSE06 and twice with dielectric-dependent PBE0, 6 runs (113 atoms): 420 to 601 s each on 16 vCPUs (AMD EPYC).", "melt and quench of the film with PET-MAD, 16 runs (137 atoms): 1,039 to 3,076 s each on 4 vCPUs (AMD EPYC, Intel Xeon).", "relaxation of the sheet on the film with PET-MAD and D3, 16 runs (173 atoms): 368 to 714 s each on 4 vCPUs (AMD EPYC).", "r²SCAN+rVV10 relaxation of the stack in our DFT code, 16 runs (173 atoms): 63 to 278 s each on 16 vCPUs (AMD EPYC, Intel Xeon)."]}